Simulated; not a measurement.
{"formula": "AlSn4", "space_group": "P2/c", "property": "Mössbauer parameters", "of": {"nucleus": "119Sn"}, "method": {"name": "r²SCAN", "program": "dft", "known_error": "In our tests its isomer shifts missed 27 measured ones by 0.12 mm/s on average, and its splittings were typically a quarter off, and too large for tin(II)."}, "notes": ["The parameters are for atoms at rest. Velocities are for the γ ray of 23.87 keV. The splitting has the sign of eQVzz, for the excited level's tabulated quadrupole moment Q of −132 mb (Stone, IAEA, INDC(NDS)-0833, 2021). A site's number counts its element's sites in the structure's order.", "The isomer shift is against CaSnO₃ or SnO₂, from the density at the nucleus by a straight line that is fitted to the measured shifts of 27 sites. How well it ranks similar crystals hasn't been tested.", "Spin–orbit coupling is left out, which can move the gradients at and beside Sn. In our tests it moved some heavy elements' by next to nothing, and Bi's in Bi₂Se₃ by over half.", "Where the asymmetry is near 1, the signs and Vzz's axis say little.", "The remaining notes are on the crystal's structure and ground state.", "r²SCAN puts grey tin, the reference for Sn, about 0.1 eV per atom too far below white tin, the metal (against the real difference in Mehl et al., arXiv:2010.07168). So a metal's formation energy can be about 0.1 eV too high for each Sn atom, as our fit to measured intermetallics also finds, with a wide scatter. That changes its energy above the hull only where elemental Sn is a competing phase."], "caution": "The crystal's structure or ground state is in some doubt; see the notes after the results.", "structure": {"cell": {"a": 6.913, "b": 6.448, "c": 6.478, "beta": 114.96}, "sites": [["Al", "2e", 0, 0.2309, 0.25], ["Sn", "4g", 0.2618, 0.4461, 0.6699], ["Sn", "4g", 0.2939, 0.084, 0.0158]], "relaxed_in": "r²SCAN", "starting_structure": "a calculated one from the Alexandria database"}, "values": {"sites": {"Sn1": {"isomer_shift_mm_per_s": 2.6, "quadrupole_splitting_mm_per_s": -0.38, "Vzz_1e21_V_per_m2": 4.47, "asymmetry": 0.3, "Vzz_axis": "towards a neighbouring Sn"}, "Sn2": {"isomer_shift_mm_per_s": 2.69, "quadrupole_splitting_mm_per_s": 0.52, "Vzz_1e21_V_per_m2": 5.48, "asymmetry": 0.98}}, "mean_isomer_shift_mm_per_s": 2.64}, "ground_state": {"method": "r²SCAN", "program": "dft", "energy_above_hull_meV_per_atom": 199, "magnetic_order": "none"}, "notes_on_the_results": {"notes": ["At Sn2 the asymmetry is so near 1 that the quadrupole splitting and Vzz have no sign.", "By Löwdin's projections, Sn1's valence shell holds 1.54 s and 2.39 p electrons, of which the p orbital along the axis of Vzz holds 0.78 electrons, and the two across it 0.80 each on average; Sn2's valence shell holds 1.58 s and 2.35 p electrons, of which the p orbital along the axis of Vzz holds 0.81 electrons, and the two across it 0.77 each on average. These counts move charge from anions to cations, so they compare only between sites with like neighbours, and to about 0.03 electron. In our tests an imbalance of under 0.2 electron followed the gradient poorly. In a few test crystals an s electron was worth about +3.6 mm/s of shift, and a p electron −0.4.", "The remaining notes are on the crystal's structure and ground state.", "Started from a learned potential's guess instead, DFT relaxes the crystal into another form, with space group C2/m and 27.42 Å³ per atom, which is 18 meV per atom lower, and which the energy above the hull doesn't count."]}, "run_times": {"this_property": ["r²SCAN single point with electric field gradients, 2 runs (10 atoms): 21 s (1,716 k-points) and 26 s (720 k-points) on 16 vCPUs.", "r²SCAN single point (10 atoms, 336 k-points): 17 s on 16 vCPUs (Intel Xeon).", "Together these used 17 vCPU-minutes."]}}